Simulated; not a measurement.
{"material": "amorphous In₂O₃", "nominal_atomic_percent": {"In": 40.0, "O": 60.0}, "how_its_cells_were_made": "The learned potential PET-MAD-S 1.6 cooled 6 melts of about 100 atoms (starting temperature 3200 to 3800 K) at 70 to 630 K/ps, with its pressure corrected to DFT's, to 45% of their starting temperature, and then to 300 K in a few ps. VASP, in r²SCAN+rVV10 without spin, then relaxed each glass's atoms and volume at 0 K. Springs kept the hot anions from pairing. So fast a quench leaves more disorder than a real glass has, and the composition may really crystallise or unmix.", "cell": "Number 4 of 6. One cell's values scatter about the glass's.", "atoms_in_the_cell": {"In": 40, "O": 60}, "structure": {"method": "A learned potential's quench, last relaxed in r²SCAN+rVV10 by our DFT code.", "cubic_cell_side_angstrom": 11.176, "positions_angstrom": {"In": [[3.33, 9.8, 7.44], [7.23, 0.74, 2.04], [4.06, 0.3, 4.32], [7.99, 3.2, 4.75], [6.42, 0.97, 7.05], [5.28, 7.38, 0.13], [3.77, 1.75, 8.78], [0.5, 11.15, 8.9], [1.64, 2.6, 0.13], [0.68, 7.75, 8.19], [2.89, 8.27, 3.21], [6.25, 7.15, 8.1], [2.5, 5.48, 2.12], [8.92, 7.05, 5.34], [11.06, 7.7, 2.07], [3.2, 5.23, 9.15], [9.15, 2.42, 10.39], [1.04, 5.49, 5.45], [9.34, 10.95, 3.98], [3.78, 6.96, 6.11], [2.42, 8.53, 10.85], [8.63, 7.19, 10.25], [0.65, 9.71, 5.51], [9.65, 5.26, 7.74], [0.76, 2.97, 8.08], [6.13, 10.38, 9.87], [0.91, 10.82, 2.28], [5.84, 2.92, 10.85], [9.42, 10.14, 0.08], [6.26, 9.03, 5.24], [7.6, 4.68, 1.44], [4.07, 3.65, 5.94], [6.0, 5.55, 4.24], [6.97, 4.01, 7.66], [4.46, 3.15, 2.83], [8.98, 9.66, 7.57], [4.0, 0.02, 1.02], [1.36, 1.69, 5.53], [7.88, 8.11, 2.48], [10.96, 5.04, 10.77]], "O": [[5.28, 2.73, 7.44], [3.19, 2.22, 4.42], [8.3, 1.5, 3.66], [7.69, 8.17, 6.77], [3.98, 5.09, 3.8], [4.03, 3.46, 9.93], [2.72, 3.53, 1.64], [7.73, 2.5, 0.87], [8.42, 5.02, 6.06], [10.77, 6.64, 6.49], [7.4, 9.96, 3.36], [3.4, 7.28, 1.35], [2.08, 0.79, 1.06], [0.93, 9.01, 3.52], [7.76, 5.8, 8.62], [4.41, 9.4, 11.07], [4.94, 6.25, 9.57], [5.78, 3.36, 4.61], [5.03, 0.98, 10.66], [10.1, 0.56, 10.12], [7.04, 7.33, 4.32], [7.84, 4.79, 3.44], [7.38, 10.64, 0.4], [3.29, 10.27, 2.79], [6.68, 6.75, 1.47], [2.75, 5.3, 6.82], [9.61, 7.29, 3.44], [10.52, 6.49, 9.26], [0.76, 6.1, 1.1], [4.46, 8.03, 4.47], [7.31, 2.87, 9.4], [9.27, 8.17, 0.9], [7.9, 2.36, 6.6], [1.45, 4.26, 9.69], [8.91, 5.34, 0.04], [10.09, 3.6, 8.84], [10.81, 3.1, 0.4], [2.2, 7.06, 9.43], [1.64, 6.48, 3.78], [7.47, 10.87, 8.27], [2.05, 8.19, 6.5], [4.91, 8.44, 7.12], [6.72, 8.26, 9.91], [5.51, 5.59, 6.46], [2.55, 10.86, 5.78], [9.45, 8.98, 9.48], [2.07, 9.76, 9.13], [4.73, 11.15, 8.22], [0.37, 3.64, 5.92], [1.79, 1.53, 9.51], [9.61, 9.55, 5.45], [0.85, 9.18, 0.81], [5.7, 10.99, 5.45], [0.17, 1.14, 7.2], [5.56, 4.15, 1.32], [5.16, 1.11, 2.49], [2.65, 2.55, 7.11], [9.99, 10.81, 1.99], [0.29, 0.39, 4.26], [11.12, 9.58, 7.53]]}}, "density": {"method": "The volume that VASP's r²SCAN+rVV10 gave after the learned potential's quench.", "known_error": "It was 4% from the measured density (root mean square) in 45 oxide glasses and dense films.", "g_per_cm3": 6.6}, "thermal_conductivity": {"method": "Calculated by the harmonic theory of Allen and Feldman, in r²SCAN+rVV10 without spin, by our plane-wave PAW DFT code. That relaxed the cell's atoms again at its volume, to 0.003 eV/Å, and found its force constants by perturbation theory, at 500 eV and Γ. They were interpolated to 4×4×4 wavevectors, with the long-ranged forces of the Born charges. A mode's diffusivity sums its couplings to the others by the heat flux, and we gave that sum's delta function a Gaussian's standard deviation of 0.94 meV, which is four spacings of the lower half of the modes. The modes have Bose–Einstein statistics, and the structure is frozen at every temperature. Anharmonicity, the long free paths of sound waves, any electrons' heat and a film's interfaces are left out.", "known_error": "It usually reads low, and it failed its check on films. For about 55 bulk oxide glasses at room temperature, it gave a median 0.8 of the measured value, and 0.65 to 1.1 for eight in ten. About a quarter of those were measured as diffusivities, which we multiplied by our own heat capacities. For 19 oxide and nitride films the median was 0.8 too, but that range was 0.5 to 1.6, and it predicted the changes between one laboratory's films no better than assuming none. In–Zn and In–Ga–Zn oxides read 0.45 to 0.75, and no oxide of Hf or Zr could be checked. Other temperatures are nearly unchecked, and the cold values can be much lower still, as Si₃N₄'s was at 100 K.", "at_300_k_w_per_m_k": 0.765, "along_x_y_and_z_at_300_k_w_per_m_k": [0.741, 0.804, 0.751], "by_temperature_w_per_m_k": {"100 K": 0.448, "150 K": 0.577, "200 K": 0.665, "250 K": 0.725, "300 K": 0.765, "400 K": 0.815, "500 K": 0.841, "600 K": 0.856}}, "dielectric_response": {"method": "Perturbation theory in r²SCAN+rVV10 by our DFT code, on a shifted 2×2×2 mesh, with the ions' part from the harmonic modes at Γ. One soft mode can dominate that part in a cell.", "known_error": "These weren't themselves checked against measurements. In 356 oxide cells both constants were a median 2% above those of a method in VASP, whose static constant erred by about 25% against measured oxides. That one was 1.6 to 1.8 times too high for five of nine films with much La or Zr, and only 0.4 to 0.6 of the four highest measured constants, those of Nb₂O₅, SrTa₂O₆, LaLuO₃ and a bismuth borate.", "electronic_dielectric_constant": 4.48, "static_dielectric_constant": 14.9, "mean_born_charges_e": {"In": 3.21, "O": -2.14}}, "notes_on_the_results": {"remarks": ["3 of the 6 melts showed Bragg peaks at first, and ended amorphous only when cooled again, faster."]}, "run_times": ["r²SCAN+rVV10 relaxation, perturbation theory with a field and Allen–Feldman sums in our DFT code (100 atoms): 706 s on 16 vCPUs (AMD EPYC)."]}